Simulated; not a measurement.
{"formula": "Nb2FeIn", "space_group": "P4/mmm", "property": "magnetic ground state among collinear orders", "method": {"name": "r²SCAN", "program": "dft", "known_error": "On metals of V to Ni other than oxides and halides in our tests, it told rightly whether a magnet has a net moment or is an antiferromagnet in 82 of 96, made strong magnets' net moments 14% too large on average, and gave moments to 13 of 22 that have no magnetic order. Its competing phases and elements may have used any of our builds. Put on one zero, their energies agreed within 0.13 meV per atom in nine of ten, but about one magnetic run in fifty ended in another state."}, "notes": ["The moments are spins alone, and a site's is that within a sphere whose radius is about 0.4 of its atom's shortest bond.", "r²SCAN puts the magnetic metals Cr, Fe and Co too low in energy beside many of their compounds, so one that has been made can seem unstable, most of all where that element is among its competing phases.", "Plain r²SCAN's moments in the antiferromagnetic metals that we tested were about right where the measured ones are large, but 1 to 2 μB too high where those are about 2 μB or less. Plain r²SCAN also gives moments, small or large, to many metals that have no magnetic order."], "caution": "Some of these results are doubtful; see the notes after them.", "structure": {"cell": {"a": 2.96, "c": 7.802}, "sites": [["Nb", "2g", 0, 0, 0.2061], ["Fe", "1c", 0.5, 0.5, 0], ["In", "1d", 0.5, 0.5, 0.5]], "relaxed_in": "r²SCAN", "starting_structure": "a calculated one from the Alexandria database"}, "values": {"magnetic_order": "antiferromagnetic", "kind_of_order_is_decided_in_this_method": true, "net_moment_μB_per_formula_unit": 0.0, "site_moments_μB": {"Fe": [2.0, -2.0]}, "list_of_orders": [{"order": "the ground state's order (spins opposed in half of the Fe–Fe pairs at 2.97 Å and none at 7.75 Å)", "energy_meV_per_magnetic_atom": -70}, {"order": "spins opposed in half of the Fe–Fe pairs at 2.97 Å and half at 7.75 Å", "energy_meV_per_magnetic_atom": -65}, {"order": "spins opposed in half of the Fe–Fe pairs at 2.97 Å and all at 7.75 Å", "energy_meV_per_magnetic_atom": -62}, {"order": "spins opposed in all of the Fe–Fe pairs at 2.97 Å and all at 7.75 Å", "energy_meV_per_magnetic_atom": -42}, {"order": "parallel spins", "energy_meV_per_magnetic_atom": 0}]}, "ground_state": {"method": "r²SCAN", "program": "dft", "energy_above_hull_meV_per_atom": 71}, "notes_on_the_results": {"notes": ["By their coarse meshes of k-points, the list's energies can be several meV off.", "Spins are opposed in half of the Fe–Fe pairs at 2.96 Å and in all at 4.19 Å. The spins form alternating (100) layers, 3.0 Å apart.", "This is the lowest state found from 14 collinear starts. The list's distances and energies, per Fe, are from rougher runs with fewer k-points, on the structure relaxed from parallel spins. With the two compared states relaxed and with the full k-points, this state lies 76 meV per Fe below parallel spins. The list leaves out further states, from −33 up.", "In its magnetic order, a distortion strains the crystal by up to 0.7%, which is averaged out in the structure that is given."]}}